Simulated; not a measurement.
{"formula": "Ca2BiMnO6", "space_group": "P2_1/m", "property": "relaxed structure and formation energy", "method": {"name": "r²SCAN+U (U = 1.7 eV on Mn)", "program": "dft", "known_error": "On oxides and halides with a U in our tests, it missed measured formation enthalpies by 0.03 eV per atom and volumes by 1% on average. Its competing phases and elements may have used any of our builds. Put on one zero, their energies agreed within 0.13 meV per atom in nine of ten, but about one magnetic run in fifty ended in another state."}, "notes": ["A learned potential took the relaxation's first steps, and DFT finished it. No distortion of lower symmetry was looked for, except any that an order of spins or orbitals brings, so the crystal may be unstable against one.", "The values with spin–orbit coupling rest on a further run, with no atom moved and the spins started along c. All the others leave it out. In our tests on four compounds of Pb, formation energies lay 0.12 eV per atom below measured enthalpies on average without the coupling, and 0.03 below with it.", "The hull is built from a list of measured and predicted phases of these elements, in the same method. Most of those were relaxed by a learned potential and then loosely by DFT, which in a few left the potential's cell as it was.", "The energies of the metals with a U, and of O₂, F₂ and Cl₂, each have a shift that is fitted to measured formation enthalpies.", "A label such as Ca1 counts that element's sites, in the structure's order.", "The formation energy is relative to fcc Ca, rhombohedral Bi, Mn's fitted energy and O₂'s fitted energy.", "Its gap is called direct or indirect in the zone of the magnetic cell, which is twice as large as the crystal's primitive cell and folds its bands.", "In our tests on oxides, the gap in r²SCAN with a U missed measured ones by 0.5 eV on average, and was about as often too wide as too narrow.", "r²SCAN+U can choose the wrong magnetic order, or give one to a crystal that really has none."], "caution": "Some of these results are doubtful; see the notes after them.", "values": {"formation_energy_eV_per_atom": -2.246, "energy_above_hull_meV_per_atom": 87, "band_gap_eV": 0.54, "gap_is_direct": false, "least_direct_gap_eV": 0.85, "density_g_per_cm3": 5.85, "volume_Å3_per_atom": 12.49, "magnetic_order": "antiferromagnetic", "kind_of_order_is_decided_in_this_method": true, "net_moment_μB_per_formula_unit": 0.0, "formation_energy_with_spin_orbit_eV_per_atom": -2.2, "band_gap_with_spin_orbit_eV": 0.55, "dimensions_of_bonding": 3, "is_polar": false, "nearest_neighbours_Å": {"Mn–O": 1.94, "Bi–O": 2.06, "Ca–O": 2.3}, "neighbours": {"Ca1": "8 O (4 at 2.30 to 2.36 and 4 at 2.74 to 2.88 Å) [2 more O at 3.37 to 3.47 Å]", "Ca2": "8 O at 2.32 to 2.77 Å", "Bi": "6 O (2 at 2.06, 2 at 2.10 and 2 at 2.11 Å) [BiO₆ octahedron, angles 84 to 96°]", "Mn": "6 O (2 at 1.94, 2 at 2.03 and 2 at 2.24 Å) [MnO₆ octahedron, uneven bonds, angles 86 to 94°]", "O1": "2 Bi at 2.10 Å (138° apart) and 2 Ca at 2.32 and 2.36 Å", "O2": "2 Mn at 2.03 Å (150° apart) and 2 Ca at 2.32 and 2.35 Å", "O3": "1 Bi at 2.06 Å, 1 Mn at 2.24 Å and 3 Ca (1 at 2.30, 1 at 2.51 and 1 at 2.74 Å)", "O4": "1 Mn at 1.94 Å, 1 Bi at 2.11 Å (Mn–O–Bi 145°) and 3 Ca (1 at 2.42, 1 at 2.77 and 1 at 2.88 Å)"}, "shortest_distances_of_other_pairs_Å": {"Ca–Mn": 3.16, "Ca–Bi": 3.29, "Ca–Ca": 3.71, "Bi–Mn": 3.86, "Bi–Bi": 3.91, "Mn–Mn": 3.91}, "lowest_mixture_of_other_formulas": [{"formula": "Ca2Mn3O8", "space_group": "C2/m", "share_of_atoms": 0.406, "formation_energy_eV_per_atom": -2.432, "structure_is_from": "the Materials Project"}, {"formula": "Ca4Bi2O9", "space_group": "P2_1/c", "share_of_atoms": 0.375, "formation_energy_eV_per_atom": -2.347, "structure_is_by_analogy": true}, {"formula": "CaBi2O4", "space_group": "C2/c", "share_of_atoms": 0.175, "formation_energy_eV_per_atom": -1.959, "structure_is_from": "the Materials Project"}, {"formula": "Ca2MnO4", "space_group": "I4_1/acd", "share_of_atoms": 0.044, "formation_energy_eV_per_atom": -2.784, "structure_is_from": "the Materials Project"}], "energy_above_that_mixture_meV_per_atom": 87}, "structure": {"cell": {"a": 5.609, "b": 7.827, "c": 5.704, "beta": 93.8}, "sites": [["Ca", "2e", 0.0136, 0.25, 0.5383], ["Ca", "2e", 0.5236, 0.25, 0.0679], ["Bi", "2a", 0, 0, 0], ["Mn", "2d", 0.5, 0, 0.5], ["O", "2e", 0.1203, 0.25, 0.9464], ["O", "2e", 0.4133, 0.25, 0.4583], ["O", "4f", 0.1843, 0.5566, 0.709], ["O", "4f", 0.3179, 0.5523, 0.2074]], "relaxed_in": "r²SCAN+U (U = 1.7 eV on Mn)", "before_relaxation": {"source": "a calculated one from the Open Quantum Materials Database", "space_group": "P2_1/m", "cell": {"a": 5.584, "b": 7.815, "c": 5.707, "beta": 93.06}, "sites": [["Ca", "2e", 0.006, 0.25, 0.5419], ["Ca", "2e", 0.5247, 0.25, 0.0702], ["Bi", "2a", 0, 0, 0], ["Mn", "2d", 0.5, 0, 0.5], ["O", "2e", 0.1282, 0.25, 0.9439], ["O", "2e", 0.4056, 0.25, 0.4566], ["O", "4f", 0.1879, 0.5585, 0.7055], ["O", "4f", 0.317, 0.5575, 0.2076]]}}, "notes_on_the_results": {"notes": ["Through its 8 O, Ca1 shares faces with 2 Bi, edges with 4 Ca and 4 Mn, and corners with 6 Ca and 2 Bi. Through its 8 O, Ca2 shares faces with 2 Mn, edges with 4 Ca and 4 Bi, and corners with 6 Ca and 2 Mn. Through its 6 O, Bi shares faces with 2 Ca, edges with 4 Ca, and corners with 2 Ca, 2 Bi (Bi–O–Bi 138°) and 4 Mn. Through its 6 O, Mn shares faces with 2 Ca, edges with 4 Ca, and corners with 2 Ca, 4 Bi and 2 Mn (Mn–O–Mn 150°).", "Another structure of this formula, one from OQMD in space group Cmc2_1, lies 42 meV per atom below the crystal. That structure has a formation energy of −2.289 eV per atom and 14.5 Å³ per atom, and is listed with 20 atoms in its primitive cell. On its own mesh of k-points, that structure's gap is 1.9 eV in r²SCAN+U (a full calculation may find another magnetic order, and a gap that differs by about 1 eV).", "Occupations of the d shells' natural orbitals, out of 1 for each spin, with U = 1.7 eV on Mn: Mn, majority 1.00 × 2, 0.99, 0.95, 0.50 and minority 0.23, 0.13, 0.09, 0.07, 0.06.", "The electrons with a U may settle in several states, and this is the lowest that a search found in this cell.", "Spin–orbit coupling changes the gap by at most a third, and on average narrows the direct gaps by under a third of the least one, so the bands are taken not to be inverted by it. Its band edges weren't searched for again with spin–orbit coupling, so its gap with that may be too wide."]}, "run_times": {"relaxation_and_ground_state": ["The learned potential PET-OMat, first guess at the structure, which DFT may not use (20 atoms): 14 s on 4 vCPUs (AMD EPYC).", "r²SCAN+U single point, 2 runs (20 atoms, 36 k-points, spin-polarised): 16 to 25 s each on 4 vCPUs (AMD EPYC).", "r²SCAN+U single point, 24 runs (spin-polarised): from 10 s (20 atoms, 84 k-points, light settings) to 38 s (40 atoms, 45 k-points, light settings) on 16 vCPUs (AMD EPYC), summing to 7.7 min.", "r²SCAN+U search for the lowest filling of the orbitals, 2 runs (spin-polarised, light settings): 17 s (20 atoms, 12 k-points) and 30 s (40 atoms, 6 k-points) on 4 vCPUs (AMD EPYC).", "r²SCAN+U relaxation (20 atoms, 72 k-points, spin-polarised, 7 steps): 22 s on 16 vCPUs (AMD EPYC).", "r²SCAN+U single point with band energies, 4 runs (40 atoms, spin-polarised): from 29 s (30 k-points, bands at 13 k-points) to 1.8 min (84 k-points, bands at 99 k-points) on 16 vCPUs (AMD EPYC), summing to 4.3 min.", "r²SCAN+U+SOC single point with band energies (40 atoms, 30 k-points, bands at 13 k-points): 2.6 min on 16 vCPUs (Intel Xeon).", "Together these used 4.1 vCPU-hours."]}}